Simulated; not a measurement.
{"formula": "FeAgZn2", "space_group": "P4/mmm", "property": "magnetic moments under pressure", "method": {"name": "r²SCAN, from cells of slightly less and more volume with the shape and atoms relaxed, at 0 K", "program": "dft", "known_error": "In our tests of r²SCAN on three strongly magnetic metals, the net moment's fall with pressure was within 12% of the measured one in two of them, but three times too small in YFe₂, and in 29 crystals whose d ln m/d ln V was 1 or more, another meta-GGA found no magnetic order in half, and typically differed by a factor of two in the rest."}, "notes": ["The remaining notes are on the crystal's structure and ground state.", "r²SCAN puts the magnetic metals Cr, Fe and Co too low in energy beside many of their compounds, so one that has been made can seem unstable, most of all where that element is among its competing phases.", "r²SCAN can give a metal moments that are too large, or that the real one lacks, and can choose the wrong order."], "structure": {"cell": {"a": 2.707, "c": 7.708}, "sites": [["Fe", "1a", 0, 0, 0], ["Ag", "1b", 0, 0, 0.5], ["Zn", "2h", 0.5, 0.5, 0.232]], "relaxed_in": "r²SCAN", "starting_structure": "a calculated one from the Alexandria database"}, "values": {"log_moment_slope_with_log_volume": 0.68, "hydrostatic_bulk_modulus_GPa": 116}, "ground_state": {"method": "r²SCAN", "program": "dft", "energy_above_hull_meV_per_atom": 52, "magnetic_order": "antiferromagnetic"}, "notes_on_the_results": {"notes": ["With 2% less and more volume (steps of 0.02 in ln V), and the shape and atoms relaxed, in the same magnetic order, the pressure changes by +2.45 and −2.21 GPa, which is a bulk modulus of 116 GPa. Each 1% of volume changes a by 0.30% and c by 0.41%.", "The integral of the spin density's size, which is 0.79 μB per atom, changes by −1.39% when squeezed and by +1.31% when stretched, so d ln m/d ln V is 0.68."]}, "run_times": {"this_property": ["r²SCAN relaxation in a fixed cell, 5 runs (8 atoms, 784 k-points, spin-polarised): from 8 s (1 step) to 25 s (3 steps) on 16 vCPUs, summing to 92 s."]}}